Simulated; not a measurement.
{"formula": "TeS2O8", "space_group": "C2/m", "property": "Seebeck coefficient against doping and temperature", "of": {"carriers": "electrons"}, "method": {"name": "Boltzmann equation at a constant relaxation time, on r²SCAN's bands with spin–orbit coupling and without rVV10", "program": "The DFT code and BoltzTraP2 26.3.1", "known_error": "In our only tests with gaps over 1 eV in r²SCAN, on three oxides and TiCoSb, whose gaps reach 2.2 eV, it fell short of all 14 measured coefficients, typically by a third."}, "notes": ["BoltzTraP2 interpolated the bands from 146 k-points that symmetry leaves distinct, and misses further points near the edges by about 1 meV.", "Each mass is that of one parabolic band with as many electrons and the same conductivity or Seebeck coefficient.", "The values without an axis are for grains of all orientations side by side. In so low a symmetry the axes are the conductivity's principal ones, which are found anew at each doping and temperature.", "While one sign of carrier conducts, the coefficient depends on how the relaxation time changes with energy, and not on its length. The second set of values has scattering in proportion to the density of states, which in doped crystals missed measurements by more, nearly always falling short, and sometimes had the wrong sign.", "The highest power factor is sought among the dopings of 10¹⁷ to 10²¹ per cm³ that give the coefficient the carriers' own sign, and leave the Fermi level within 0.5 eV of the gap.", "Doping only moves the Fermi level in the static crystal's bands, which is crude at 10²¹ per cm³. Phonon drag and polarons are left out, and whether the crystal can be so doped or so heated isn't calculated.", "The remaining notes are on the crystal's structure and ground state.", "The gap in r²SCAN+rVV10 is typically 20 to 30% too narrow, by our tests."], "values": {"net_doping_per_cm3": [1e+18, 1e+19, 1e+20, 1e+21], "seebeck_coefficient_microvolt_per_K": {"300 K": [-514, -318, -140, -41], "600 K": [-608, -410, -220, -78], "900 K": [-665, -467, -273, -109]}, "seebeck_coefficient_with_scattering_by_density_of_states_microvolt_per_K": {"300 K": [-461, -267, -99, -8], "600 K": [-550, -353, -166, -30], "900 K": [-602, -405, -212, -56]}, "seebeck_coefficient_by_axis_microvolt_per_K": {"best conducting": {"300 K": [-515, -319, -141, -46], "600 K": [-612, -415, -226, -89], "900 K": [-674, -476, -283, -122]}, "second": {"300 K": [-513, -317, -138, -33], "600 K": [-603, -406, -214, -64], "900 K": [-654, -456, -261, -90]}, "third": {"300 K": [-514, -318, -139, -36], "600 K": [-605, -407, -217, -69], "900 K": [-657, -459, -265, -95]}}, "conductivity_over_relaxation_time_1e18_per_ohm_m_s": {"300 K": [0.026, 0.26, 2.6, 21], "600 K": [0.025, 0.25, 2.4, 20], "900 K": [0.023, 0.23, 2.2, 19]}, "conductivity_over_relaxation_time_by_axis_1e18_per_ohm_m_s": {"best conducting": {"300 K": [0.039, 0.39, 3.8, 33], "600 K": [0.037, 0.37, 3.6, 33], "900 K": [0.035, 0.35, 3.5, 32]}, "second": {"300 K": [0.03, 0.3, 2.9, 21], "600 K": [0.027, 0.27, 2.6, 19], "900 K": [0.024, 0.24, 2.3, 18]}, "third": {"300 K": [0.011, 0.11, 1.0, 7.9], "600 K": [0.0098, 0.097, 0.95, 7.4], "900 K": [0.0088, 0.087, 0.85, 6.7]}}, "fermi_level_above_the_conduction_band_bottom_eV": {"300 K": [-0.09, -0.03, 0.06, 0.27], "600 K": [-0.24, -0.12, 0.02, 0.25], "900 K": [-0.41, -0.23, -0.04, 0.23]}, "conductivity_mass_in_electron_masses": {"300 K": [1.1, 1.1, 1.1, 1.4], "600 K": [1.1, 1.1, 1.2, 1.4], "900 K": [1.2, 1.2, 1.3, 1.5]}, "seebeck_mass_in_electron_masses": {"300 K": [1.2, 1.2, 1.2, 1.4], "600 K": [1.2, 1.2, 1.2, 1.4], "900 K": [1.3, 1.3, 1.3, 1.3]}, "highest_power_factor_over_relaxation_time_1e10_W_per_m_K2_s": {"300 K": 5.0, "600 K": 14, "900 K": 24}, "doping_at_that_power_factor_per_cm3": {"300 K": 1e+20, "600 K": 3e+20, "900 K": 5e+20}, "seebeck_coefficient_at_that_power_factor_microvolt_per_K": {"300 K": -135, "600 K": -134, "900 K": -147}, "gap_of_these_bands_eV": 2.21}, "structure": {"cell": {"a": 9.919, "b": 6.118, "c": 4.952, "beta": 103.39}, "sites": [["Te", "2a", 0, 0, 0], ["S", "4i", 0.2023, 0, 0.6743], ["O", "4i", 0.1683, 0, 0.3615], ["O", "4i", 0.349, 0, 0.7748], ["O", "8j", 0.1292, 0.1923, 0.7712]], "relaxed_in": "r²SCAN+rVV10", "starting_structure": "a calculated one from the Alexandria database"}, "ground_state": {"method": "r²SCAN+rVV10", "program": "dft", "energy_above_hull_meV_per_atom": 100, "magnetic_order": "none"}, "notes_on_the_results": {"notes": ["The bands have a gap of 2.21 eV, against a gap of 2.26 eV without spin–orbit coupling.", "Within 0.3 eV of their bottom, the conduction bands have minima at the zone-boundary point k = (0, 0, 0.5) (one valley). Here k is in the reciprocal axes of the conventional cell. Valleys with a barrier of under 15 meV between them count as one."]}, "run_times": {"this_property": ["r²SCAN single point, 2 runs (11 atoms): 8 s (64 k-points) and 15 s (297 k-points) on 4 vCPUs (AMD EPYC).", "r²SCAN single point with band energies (11 atoms, 64 k-points, bands at 146 k-points): 8 s on 16 vCPUs (AMD EPYC).", "r²SCAN single point with band energies (11 atoms, 64 k-points, bands at 39 k-points): 11 s on 4 vCPUs (AMD EPYC).", "r²SCAN+SOC single point with band energies, 2 runs (11 atoms, 64 k-points): 22 s (bands at 84 k-points) and 24 s (bands at 102 k-points) on 16 vCPUs (Intel Xeon).", "BoltzTraP2, band interpolation and Boltzmann transport (11 atoms, 7 bands, 146 irreducible k-points): 7 s on 4 vCPUs (AMD EPYC).", "BoltzTraP2, band interpolation and search for valleys (11 atoms, 7 bands, 146 irreducible k-points): 3 s on 4 vCPUs (AMD EPYC).", "Together these used 17 vCPU-minutes."]}}